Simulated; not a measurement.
{"formula": "C14H11Cl2NO", "space_group": "Cc", "property": "electric field gradients and quadrupole couplings", "method": {"name": "r²SCAN+rVV10", "program": "dft", "known_error": "In our tests on 74 crystals, 83 quadrupole couplings of various elements lay typically 10% from the measured ones, and within 25% four times in five, though small ones can be far off."}, "notes": ["The gradients are for atoms at rest. Vzz is the tensor's principal value of largest size. A coupling is the size of eQVzz/h, for the isotope's tabulated quadrupole moment Q (Stone, IAEA, INDC(NDS)-0833, 2021). A site's number counts its element's sites in the structure's order.", "Our tests had no ²H, and no ¹⁴N in a molecule. Where water or a CH₃, NH₃ or NH₄ group turns, a measured coupling is an average, and can be far smaller.", "The remaining notes are on the crystal's structure and ground state.", "In a crystal of molecules, the gap in r²SCAN+rVV10 was typically 35 to 45% narrower than by G₀W₀ in our tests."], "values": {"sites": {"C1": {"Vzz_1e21_V_per_m2": 2.89, "asymmetry": 0.09}, "C2": {"Vzz_1e21_V_per_m2": -2.78, "asymmetry": 0.31}, "C3": {"Vzz_1e21_V_per_m2": 2.75, "asymmetry": 0.24}, "C4": {"Vzz_1e21_V_per_m2": 3.26, "asymmetry": 0.41}, "C5": {"Vzz_1e21_V_per_m2": 2.86, "asymmetry": 0.16}, "C6": {"Vzz_1e21_V_per_m2": 1.68, "asymmetry": 0.53}, "C7": {"Vzz_1e21_V_per_m2": 2.65, "asymmetry": 0.31}, "C8": {"Vzz_1e21_V_per_m2": -3.21, "asymmetry": 0.65}, "C9": {"Vzz_1e21_V_per_m2": -3.53, "asymmetry": 0.62}, "C10": {"Vzz_1e21_V_per_m2": 2.03, "asymmetry": 0.19}, "C11": {"Vzz_1e21_V_per_m2": 2.7, "asymmetry": 0.21}, "C12": {"Vzz_1e21_V_per_m2": 2.94, "asymmetry": 0.13}, "C13": {"Vzz_1e21_V_per_m2": 0.85, "asymmetry": 0.31}, "C14": {"Vzz_1e21_V_per_m2": 2.73, "asymmetry": 0.27}, "H1": {"Vzz_1e21_V_per_m2": 2.91, "asymmetry": 0.07, "isotope": "2H", "quadrupole_coupling_size_MHz": 0.201, "highest_NQR_line_MHz": 0.155}, "H2": {"Vzz_1e21_V_per_m2": 3.04, "asymmetry": 0.21, "isotope": "2H", "quadrupole_coupling_size_MHz": 0.21, "highest_NQR_line_MHz": 0.169}, "H3": {"Vzz_1e21_V_per_m2": 2.86, "asymmetry": 0.07, "isotope": "2H", "quadrupole_coupling_size_MHz": 0.198, "highest_NQR_line_MHz": 0.152}, "H4": {"Vzz_1e21_V_per_m2": 2.85, "asymmetry": 0.06, "isotope": "2H", "quadrupole_coupling_size_MHz": 0.197, "highest_NQR_line_MHz": 0.151}, "H5": {"Vzz_1e21_V_per_m2": 2.77, "asymmetry": 0.06, "isotope": "2H", "quadrupole_coupling_size_MHz": 0.192, "highest_NQR_line_MHz": 0.146}, "H6": {"Vzz_1e21_V_per_m2": 2.88, "asymmetry": 0.07, "isotope": "2H", "quadrupole_coupling_size_MHz": 0.199, "highest_NQR_line_MHz": 0.153}, "H7": {"Vzz_1e21_V_per_m2": 2.85, "asymmetry": 0.07, "isotope": "2H", "quadrupole_coupling_size_MHz": 0.197, "highest_NQR_line_MHz": 0.151}, "H8": {"Vzz_1e21_V_per_m2": 2.82, "asymmetry": 0.04, "isotope": "2H", "quadrupole_coupling_size_MHz": 0.195, "highest_NQR_line_MHz": 0.148}, "H9": {"Vzz_1e21_V_per_m2": 2.88, "asymmetry": 0.06, "isotope": "2H", "quadrupole_coupling_size_MHz": 0.199, "highest_NQR_line_MHz": 0.152}, "H10": {"Vzz_1e21_V_per_m2": 2.75, "asymmetry": 0.03, "isotope": "2H", "quadrupole_coupling_size_MHz": 0.19, "highest_NQR_line_MHz": 0.144}, "H11": {"Vzz_1e21_V_per_m2": 2.74, "asymmetry": 0.04, "isotope": "2H", "quadrupole_coupling_size_MHz": 0.189, "highest_NQR_line_MHz": 0.144}, "O": {"Vzz_1e21_V_per_m2": -14.3, "asymmetry": 0.38, "isotope": "17O", "quadrupole_coupling_size_MHz": 8.88, "highest_NQR_line_MHz": 2.59}, "N": {"Vzz_1e21_V_per_m2": -6.99, "asymmetry": 0.37, "isotope": "14N", "quadrupole_coupling_size_MHz": 3.46, "highest_NQR_line_MHz": 2.91}, "Cl1": {"Vzz_1e21_V_per_m2": 36.1, "asymmetry": 0.12, "Vzz_axis": "towards a neighbouring C", "isotope": "35Cl", "quadrupole_coupling_size_MHz": 71.3, "highest_NQR_line_MHz": 35.7}, "Cl2": {"Vzz_1e21_V_per_m2": 35.1, "asymmetry": 0.15, "Vzz_axis": "towards a neighbouring C", "isotope": "35Cl", "quadrupole_coupling_size_MHz": 69.3, "highest_NQR_line_MHz": 34.8}}}, "structure": {"cell": {"a": 22.365, "b": 5.834, "c": 9.52, "beta": 103.54}, "sites": [["C", "4a", 0, 0.0018, 0], ["C", "4a", 0.0248, 0.3232, 0.8653], ["C", "4a", 0.0425, 0.1572, 0.9722], ["C", "4a", 0.1097, 0.4128, 0.4487], ["C", "4a", 0.1481, 0.0948, 0.3147], ["C", "4a", 0.1605, 0.2858, 0.4048], ["C", "4a", 0.195, 0.0347, 0.7819], ["C", "4a", 0.2217, 0.3482, 0.4601], ["C", "4a", 0.2553, 0.0328, 0.3394], ["C", "4a", 0.2696, 0.2242, 0.4273], ["C", "4a", 0.4226, 0.3289, 0.3094], ["C", "4a", 0.4396, 0.4898, 0.4192], ["C", "4a", 0.4457, 0.0079, 0.664], ["C", "4a", 0.4645, 0.1679, 0.2806], ["H", "4a", 0.0141, 0.1261, 0.5835], ["H", "4a", 0.0774, 0.4902, 0.7391], ["H", "4a", 0.0901, 0.1515, 0.0321], ["H", "4a", 0.1006, 0.0435, 0.2727], ["H", "4a", 0.1844, 0.1862, 0.7149], ["H", "4a", 0.3169, 0.2758, 0.4697], ["H", "4a", 0.3757, 0.3253, 0.2447], ["H", "4a", 0.3977, -0.0145, 0.6081], ["H", "4a", 0.406, 0.3899, 0.9413], ["H", "4a", 0.4518, 0.1816, 0.7084], ["H", "4a", 0.4735, -0.002, 0.5835], ["O", "4a", 0.1062, 0.4133, 0.5761], ["N", "4a", 0.0698, 0.4799, 0.8406], ["Cl", "4a", 0.2394, 0.4142, 0.0711], ["Cl", "4a", 0.315, 0.1274, 0.8024]], "relaxed_in": "r²SCAN+rVV10", "starting_structure": "a measured one from the Crystallography Open Database"}, "ground_state": {"method": "r²SCAN+rVV10", "program": "dft", "energy_above_hull_meV_per_atom": 236, "magnetic_order": "none"}, "notes_on_the_results": {"notes": ["By Löwdin's projections, Cl1's p orbital along the axis of Vzz holds 1.26 electrons, and the two across it 1.93 each on average; Cl2's p orbital along the axis of Vzz holds 1.27 electrons, and the two across it 1.94 each on average. These counts move charge from anions to cations, so they compare only between sites with like neighbours, and to about 0.03 electron. In our tests such counts followed large changes of a gradient, but not always those of about 10%."]}, "run_times": {"this_property": ["r²SCAN+rVV10 single point with electric field gradients (58 atoms, 80 k-points): 19 s on 16 vCPUs (AMD EPYC).", "r²SCAN+rVV10 single point (58 atoms, 80 k-points): 68 s on 16 vCPUs (Intel Xeon).", "Together these used 23 vCPU-minutes."]}}